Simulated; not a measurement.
{"formula": "TaNiP2", "space_group": "Pnma", "property": "Seebeck coefficient against doping and temperature", "of": {"carriers": "holes"}, "method": {"name": "Boltzmann equation at a constant relaxation time, on HSE06's bands with spin–orbit coupling, as our own script fitted them to its levels and r²SCAN's", "program": "The DFT code and BoltzTraP2 26.3.1", "known_error": "In our tests on five undoped semimetals at 300 K, it had the wrong sign in two, and missed the measured coefficients by 8 to 79 μV/K, while it gave another, Fe₂VAl, a false gap of about 1 eV. In later tests with the DFT code on ScAs and WSi₂, whose bands overlap by over 1 eV, it had the right signs, and missed their small coefficients by up to 7 μV/K. Our only test on a doped crystal whose bands overlap by over 0.1 eV in r²SCAN was Cu₃SbSe₄, which is really a semiconductor, and there it missed measured coefficients by up to 370 μV/K."}, "notes": ["BoltzTraP2 interpolated the bands from 734 k-points that symmetry leaves distinct, and misses further points near the edges by about 13 meV.", "Each mass is that of one parabolic band with as many holes and the same conductivity or Seebeck coefficient. Those are of the holes alone, and count the undoped crystal's own among them.", "The values without an axis are for grains of all orientations side by side.", "While one sign of carrier conducts, the coefficient depends on how the relaxation time changes with energy, and not on its length. The second set of values has scattering in proportion to the density of states, which in doped crystals missed measurements by more, nearly always falling short, and sometimes had the wrong sign. Among undoped semimetals it had the measured sign in CoSi, NbP, NbAs, TaAs and ScAs, but on r²SCAN's bands not in Fe₂VAl.", "Doping only moves the Fermi level in the static crystal's bands, which is crude at 10²¹ per cm³. Phonon drag and polarons are left out, and whether the crystal can be so doped or so heated isn't calculated."], "caution": "Some of these results are doubtful; see the notes after them.", "structure": {"cell": {"a": 5.401, "b": 3.327, "c": 12.148}, "sites": [["Ta", "4c", 0.0136, 0.25, 0.1702], ["Ni", "4c", 0.0207, 0.25, 0.414], ["P", "4c", 0.1397, 0.25, 0.6904], ["P", "4c", 0.1934, 0.25, 0.9642]], "relaxed_in": "r²SCAN", "starting_structure": "a calculated one from the Materials Project"}, "values": {"seebeck_coefficient_microvolt_per_K": null}, "ground_state": {"method": "r²SCAN", "program": "dft", "energy_above_hull_meV_per_atom": 8, "magnetic_order": "none"}, "notes_on_the_results": {"notes": ["The interpolation misses further points near the edges by about 13 meV, which is more than our check allows. So the figures are only a guide, and aren't counted as this crystal's values.", "The bands are r²SCAN's, corrected by a fit to HSE06's own levels at 63 k-points. Near the edges the fit misses a point that is left out of it by about 16 meV, on average.", "The bands have an overlap of 0.83 eV, against an overlap of 0.65 eV in r²SCAN with spin–orbit coupling. A narrow gap or an overlap can change much with the method, and these results with it. HSE06 was made self-consistent on a thin k-mesh, which can widen a narrow gap by about 0.05 eV.", "Within 0.3 eV of their top, the valence bands have maxima at a point near k = (0, 0, 0.33) (2 valleys), at a point near k = (0, 0.21, 0) (2 valleys, 0.01 eV lower), at a point near k = (0, 0.05, 0) (2 valleys, 0.01 eV lower), at a point near k = (0.29, 0, 0.17) (4 valleys, 0.22 eV lower) and further off at other points. Here k is in the reciprocal axes of the conventional cell. Valleys with a barrier of under 15 meV between them count as one.", "If the real crystal has a gap, even HSE06 may leave it too narrow or closed, since the structure was relaxed without one, which can move the bonds that set it.", "The undoped crystal's own electrons and holes change the coefficient by 10 μV/K or more up to 10²¹ per cm³ at 300 K, up to 10²¹ at 600 K and up to 10²¹ at 900 K, and the second set's often at heavier doping and lower temperature too. Those values, of which some even have their sign reversed, hang on the overlap, and on giving electrons and holes the same relaxation time.", "The undoped values hang on the overlap, and the coefficient above all on the assumption that electrons and holes have the same relaxation time. At 300 and 600 K the two sets disagree even in its sign, so the bands alone don't settle it.", "The highest power factor is sought among the dopings of 10¹⁷ to 10²¹ per cm³ that give the coefficient the carriers' own sign, and leave the Fermi level within 0.5 eV of the overlap. At 300, 600 and 900 K it is still rising at one of those limits. At 300, 600 and 900 K its coefficient is under 100 μV/K in size, so the carriers' own conduction of heat would leave a poor thermoelectric."]}, "run_times": {"this_property": ["r²SCAN+SOC single point with band energies, 13 runs (16 atoms, 264 k-points): from 32 s (bands at 32 k-points) to 70 s (bands at 84 k-points) on 16 vCPUs (AMD EPYC), summing to 11 min.", "Gaussian-process model of a hybrid's correction to the bands, 5 runs: 2 to 3 s each on 4 vCPUs, summing to 13 s.", "HSE06+SOC single point with band energies, 5 runs (16 atoms, 20 k-points, light settings): from 11 min (bands at 9 k-points) to 17 min (bands at 12 k-points) on 16 vCPUs (AMD EPYC), summing to 70 min.", "BoltzTraP2, band interpolation and Boltzmann transport (16 atoms, 16 bands, 734 irreducible k-points): 21 s on 4 vCPUs (Intel Xeon).", "BoltzTraP2, band interpolation and search for valleys (16 atoms, 16 bands, 734 irreducible k-points): 15 s on 4 vCPUs (Intel Xeon).", "Together these used 22 vCPU-hours."]}}